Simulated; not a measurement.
{"formula": "BaScP", "space_group": "P4/nmm", "property": "plasma frequency and Fermi velocity", "method": {"name": "r²SCAN+rVV10", "program": "The DFT code and BoltzTraP2 26.3.1", "known_error": "In our tests on 28 metals, its plasma frequencies missed the measured ones by 13% in the median and were mostly too high, most of all in the magnets Fe and FeSn, at 1.7 and 2.6 times the measured."}, "notes": ["BoltzTraP2 interpolated the bands from 276 irreducible k-points. The sums over the Fermi surface are at 300 K, without spin–orbit coupling. The plasma frequency is Drude's, unscreened. All electrons are taken to have one mean free path λ, which isn't calculated. Correlations that make electrons heavier are left out.", "These are the figures of the magnetic order that is given, and can change much with that order."], "caution": "The crystal's structure or ground state is in some doubt; see the notes after the results.", "structure": {"origin_choice": 2, "cell": {"a": 4.261, "c": 10.315}, "sites": [["Ba", "2c", 0.25, 0.25, 0.3075], ["Sc", "2a", 0.75, 0.25, 0], ["P", "2c", 0.25, 0.25, 0.8422]], "relaxed_in": "r²SCAN+rVV10", "starting_structure": "a calculated one from the Alexandria database"}, "values": {"plasma_frequency_eV": 1.65, "rms_fermi_velocity_1e5_m_per_s": 2.3, "resistivity_times_mean_free_path_1e-16_ohm_m2": 47.5, "lowest_plasma_frequency_eV": 1.5, "highest_plasma_frequency_eV": 1.93, "resistivity_times_mean_free_path_along_best_axis_1e-16_ohm_m2": 36.5, "resistivity_times_mean_free_path_along_worst_axis_1e-16_ohm_m2": 56.1, "spin_polarisation_of_current_percent": 10}, "ground_state": {"method": "r²SCAN+rVV10", "program": "dft", "energy_above_hull_meV_per_atom": 41, "magnetic_order": "ferromagnetic"}, "notes_on_the_results": {"notes": ["The plasma frequency is 1.50 eV in the ab plane and 1.93 along c, with a root mean square of 1.65.", "The resistivity times λ is 56.1 × 10⁻¹⁶ Ω m² in the ab plane and 36.5 along c, with a harmonic mean of 47.5.", "The mean plasma frequency is 1.23 eV for the majority spin and 1.11 eV for the minority spin, which add in squares. In these sums the two spins have 0.36 and 0.26 states per eV and atom, with root-mean-square velocities of 2.24 and 2.37 × 10⁵ m/s. With one relaxation time, the current's spin polarisation is 10%, in favour of the majority spin.", "The remaining notes are on the crystal's structure and ground state.", "DFT often gives a metal weak moments that the real one lacks, so this one's may not be real."]}, "run_times": {"this_property": ["r²SCAN+rVV10 single point with band energies, 5 runs (6 atoms, 512 k-points, spin-polarised): from 14 s (bands at 50 k-points) to 23 s (bands at 320 k-points) on 16 vCPUs (AMD EPYC), summing to 94 s.", "BoltzTraP2, band interpolation and Boltzmann transport, 3 runs (6 atoms): from 4 s (10 bands, 50 irreducible k-points) to 5 s (11 bands, 126 irreducible k-points) on 4 vCPUs (AMD EPYC), summing to 13 s.", "Together these used 26 vCPU-minutes."]}}